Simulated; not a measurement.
{"title": "On bare MgO(100), SiF₄ converts the oxide: one Mg atom leaves with F ligands, and the rest of the reagent stays", "sort": "conversion", "process": "A model of a step in thermal atomic layer etching. Materials and reagents are varied systematically, so this pair needn't be a known or workable etch.", "surface": "bare MgO(100). The reacting atom is one of the top Mg atoms, chosen for its low coordination. It starts with 5 O as neighbours.", "notation": "Each energy is that of its equation's right side less the left, so it's negative where energy is released. What isn't in square brackets is a gas.", "series": [{"series": "On oxides, SiF₄ converts the oxide: a metal atom leaves with F ligands, and the rest of the reagent stays", "what_changes": "the surface", "here": "bare MgO(100)"}, {"series": "On the (100) face of a rock-salt oxide, SiF₄ converts the oxide: a metal atom leaves with F ligands, and the rest of the reagent stays", "what_changes": "the compound", "here": "MgO"}, {"series": "On bare MgO(100), a reagent converts the oxide: one Mg atom leaves with F ligands, and the rest of the reagent stays", "what_changes": "the reagent", "here": "SiF₄"}], "method": {"slab": "The slab was cut from the bulk crystal, with 3 planes, of which the lowest is held. Its back is bare and relaxed. For this record DFT relaxed all but the 32 held atoms of the slab's 96 (Mg₄₈O₄₈), in a periodic cell of 11.87 by 11.87 Å at 90° (1.41 nm²) that is 25 Å high.", "dft": "Plane-wave PAW DFT in our DFT code, with a cutoff of 570 eV (around which the plane waves fade out), the Γ point alone, Gaussian smearing of 0.02 eV and a dipole correction. Each gas is one molecule in a box, at the same cutoff. Structures were converged on r²SCAN+rVV10's own forces, to 0.03 eV/Å unless a doubt says otherwise, by our optimiser, in which a learned potential only chooses the next point. Each energy is then a single point with a search for lower electronic states, magnetic ones included. The values in HSE06-D3(BJ), rev-vdW-DF2, RPBE and ωB97M-V are such single points on r²SCAN+rVV10's structures, and not those methods' own minima or saddles. RPBE has no dispersion term, so can put a state that dispersion binds, as it does a large adsorbed molecule, far too high.", "search": "Each changed surface was searched with the potential PET-MAD-S 1.6, learned from r²SCAN without spin, with D3(BJ) added, in 432 relaxations from random starts, short hot dynamics, ligands placed anew and hops of anions. Only forms in which every ligand is whole and bonded to some metal atom or the new centre, and no other metal atom has moved by over 1.6 Å, were counted. Those counts include a deeper search, from new starts and with more moves of anions, for the surface with 1 Si in place of its Mg atom, and 2 F adsorbed. Molecules' shapes and spins were searched with the learned potential OrbMol-v2. DFT relaxed the lowest one or few of each, and its own lowest is given. A lower form may exist."}, "known_errors": ["This sort of step hasn't been checked against measurements on surfaces.", "A search with twice the effort and another seed led DFT to a form of one of the changed surfaces over 0.1 eV lower in 11 of 46 repeated cases (by up to 1.33 eV). Those repeats were made without any deeper search. On halides, slabs with 1.5 to 2.1 times the atoms changed 12 cases' energies by 0.076 eV on average (2.1% of their mean size), and by at most 0.22. VASP, on the same structures and where it found the same total moments, changed 26 cases' energies by 0.035 eV on average (1.3% of their mean size), and by at most 0.18. A finer k-mesh changed 24 cases' energies by 0.007 eV on average (0.2% of their mean size), and by at most 0.08.", "With two or more ligands on the atom, one search alone can miss a far lower form. ", "Molecules and crystals passed our check of the changes between like cases, against measured or tabulated enthalpies, which include the vibrations that these energies lack. r²SCAN+rVV10's mean errors, with their shares of the enthalpies' mean size, were 0.17 eV (5%) for 19 sublimations of halides, 0.10 eV (9%) for 13 gaseous dimers and adducts, 0.31 eV (33%) for 9 gas reactions that each exchange two to four F for Cl (half of it from InF₃ alone) and 0.33 eV (35%) for 4 reactions that form gaseous acetylacetonates. In the first two groups its values mostly lie above the enthalpies. On r²SCAN+rVV10's structures the four shares were 4, 8, 50 and 52% in HSE06-D3(BJ); 11, 10, 39 and 46% in rev-vdW-DF2; 43, 42, 41 and 53% in RPBE; 4, 5, 35 and 24% in ωB97M-V.", "Energies are electronic ones, extrapolated to no smearing, with no zero-point, thermal or entropy terms and no spin–orbit coupling. They hold for this slab and coverage, and the slab's size wasn't varied for this case.", "These are differences between minima. No barrier was calculated, nor any decomposition of the ligands, and each gas is the one written molecule, though some would condense or form larger ones.", "A conversion counts from the free reagent and the bare surface, so it includes the binding of all that stays. The merely adsorbed reagent may lie far lower, so a negative value doesn't show that the oxide is etched."], "values": [{"quantity": "energy of the conversion", "definition": "[the starting surface] + SiF₄ → [the surface with 1 Si in place of its Mg atom, and 2 F adsorbed] + MgF₂", "eV": {"r²SCAN+rVV10": 2.54, "HSE06-D3(BJ)": 2.48, "rev-vdW-DF2": 2.17, "RPBE": 2.3, "ωB97M-V": 2.36}, "agreement": "The 4 methods with dispersion agree on the sign, and span 0.37 eV, or 15% of r²SCAN+rVV10's value. RPBE, without dispersion, has the same sign as r²SCAN+rVV10."}], "states": {"about": "All of these are r²SCAN+rVV10's, unless a key names another method. An atom's number is its place in the cell, and a bonded neighbour is any atom within about 1.3 times the sum of the covalent radii. A slab's gap and edges are those of the whole thin slab at its k-points, surface states and underside included, so they aren't the material's own. Where a molecule has no bound empty level, its LUMO is a state of its box. The dipole is the whole cell's, and is positive where its positive end is on top. Numbers differ from state to state. Positions are those of the reacting atom, its ligands and their bonded neighbours, or of the atoms around a vacancy, with the vacuum along +z.", "each": [{"state": "the starting surface", "formula": "Mg₄₈O₄₈", "bonded_neighbours_Å": {"Mg74": "O58 2.08, O90 2.10, O89 2.10, O85 2.10, O86 2.10"}, "bonds_that_tie_it_to_the_surface_Å": {"Mg74": [2.08, 2.1, 2.1, 2.1, 2.1]}, "bader_charges_e": {"Mg74": 1.74}, "gap_eV": {"r²SCAN+rVV10": 4.09, "HSE06-D3(BJ)": 4.89}, "band_edges_from_the_vacuum_eV": {"r²SCAN+rVV10": {"highest_filled": -5.45, "lowest_empty": -1.36}, "HSE06-D3(BJ)": {"highest_filled": -6.1, "lowest_empty": -1.22}}, "dipole_e_Å": 0.0, "positions_Å": "O58 5.91 2.96 8.12; Mg74 5.91 2.96 10.20; O85 4.43 1.48 10.24; O86 4.43 4.44 10.24; O89 7.40 1.48 10.24; O90 7.40 4.44 10.24"}, {"state": "SiF₄", "formula": "SiF₄", "bonded_neighbours_Å": {"Si1": "F4 1.56, F5 1.56, F2 1.56, F3 1.56"}, "bader_charges_e": {"Si1": 3.4, "F5": -0.85}}, {"state": "the surface with 1 Si in place of its Mg atom, and 2 F adsorbed", "formula": "Mg₄₇SiO₄₈F₂", "other_starts_relaxed_by_dft_lie_higher_by_eV": [0.06, 0.24, 0.38], "bonded_neighbours_Å": {"Si96": "F98 1.64, O88 1.74, O85 1.85, O89 1.86, O84 1.90, O58 2.08"}, "bonds_that_tie_it_to_the_surface_Å": {"Si96": [1.74, 1.85, 1.86, 1.9, 2.08]}, "ligands'_bonds_to_metal_atoms_Å": ["F: F97–Mg76 1.94, F97–Mg77 2.08", "F: F98–Si96 1.64"], "bader_charges_e": {"Si96": 3.29, "F97": -0.91, "F98": -0.89, "sum over the ligands": -1.81}, "gap_eV": {"r²SCAN+rVV10": 3.95, "HSE06-D3(BJ)": 4.87}, "band_edges_from_the_vacuum_eV": {"r²SCAN+rVV10": {"highest_filled": -6.08, "lowest_empty": -2.13}, "HSE06-D3(BJ)": {"highest_filled": -6.89, "lowest_empty": -2.02}}, "dipole_e_Å": -0.66, "positions_Å": "O58 5.88 2.99 8.17; Mg76 9.00 -0.03 10.49; Mg77 8.86 2.75 10.52; O84 4.54 1.64 10.13; O85 4.58 4.28 10.13; O88 7.08 1.72 10.06; O89 7.20 4.28 10.18; Si96 5.89 2.97 10.24; F97 8.73 1.24 11.93; F98 5.83 2.97 11.89"}, {"state": "MgF₂", "formula": "MgF₂", "bonded_neighbours_Å": {"Mg1": "F3 1.74, F2 1.74"}, "bader_charges_e": {"Mg1": 1.78, "F2": -0.89, "F3": -0.89}, "homo_lumo_gap_eV": {"r²SCAN+rVV10": 6.81, "HSE06-D3(BJ)": 7.77}, "positions_Å": "Mg1 8.01 8.00 8.00; F2 9.69 8.26 8.36; F3 6.32 7.74 7.64"}]}, "run_times": ["r²SCAN+rVV10 relaxation in our DFT code, with the learned potential PET-MAD choosing the steps, 5 runs (96 to 98 atoms): 31 to 146 s each on 16 vCPUs (AMD EPYC, Intel Xeon).", "r²SCAN+rVV10 single point in our DFT code, with a search for lower electronic states, 5 runs (96 to 98 atoms): 44 to 174 s each on 16 vCPUs (AMD EPYC, Intel Xeon, Intel Xeon 6975P-C).", "search for low forms with the learned potential PET-MAD and D3(BJ), 4 runs (97 to 98 atoms): 772 to 1,979 s each on 16 vCPUs (AMD EPYC, Intel Xeon).", "search for low forms with the learned potential PET-MAD and D3(BJ) (96 atoms): 1,757 s on 32 vCPUs (AMD EPYC).", "rev-vdW-DF2 single point in our DFT code, with a search for lower electronic states, 2 runs (96 to 98 atoms): 24 to 44 s each on 16 vCPUs (AMD EPYC).", "RPBE single point in our DFT code, with a search for lower electronic states, 2 runs (96 to 98 atoms): 19 to 29 s each on 16 vCPUs (AMD EPYC).", "HSE06-D3(BJ) single point in our DFT code, with a search for lower electronic states (96 atoms): 13 s on one H100.", "ωB97M-V single point in our DFT code, with a search for lower electronic states (96 atoms): 21 s on one H200.", "search for a molecule's low forms with the learned potential OrbMol-v2, 2 runs (3 to 5 atoms): 18 to 19 s each on 8 vCPUs (AMD EPYC).", "r²SCAN+rVV10 relaxation of a molecule in our DFT code, with the learned potential OrbMol-v2 choosing the steps, 2 runs (3 to 5 atoms): 15 to 17 s each on 16 vCPUs (AMD EPYC).", "r²SCAN+rVV10 single point of a molecule in our DFT code, with a search for lower electronic states, 2 runs (3 to 5 atoms): 31 s each on 8 vCPUs (AMD EPYC).", "rev-vdW-DF2 single point of a molecule in our DFT code, with a search for lower electronic states, 2 runs (3 to 5 atoms): 17 to 24 s each on 8 vCPUs (AMD EPYC).", "RPBE single point of a molecule in our DFT code, with a search for lower electronic states, 2 runs (3 to 5 atoms): 10 to 12 s each on 8 vCPUs (AMD EPYC).", "HSE06-D3(BJ) single point of a molecule in our DFT code, with a search for lower electronic states, 2 runs (3 to 5 atoms): 21 to 26 s each on 8 vCPUs (AMD EPYC).", "ωB97M-V single point of a molecule in our DFT code, with a search for lower electronic states, 2 runs (3 to 5 atoms): 57 to 62 s each on 8 vCPUs (AMD EPYC).", "HSE06-D3(BJ) single point in our DFT code, with a search for lower electronic states (98 atoms): 249 s on 16 vCPUs (Intel Xeon).", "ωB97M-V single point in our DFT code, with a search for lower electronic states (98 atoms): 1,323 s on 16 vCPUs (Intel Xeon)."]}